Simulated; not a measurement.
{"formula": "Nb2O2(SO4)3", "space_group": "Pna2_1", "property": "point defect", "of": {"defect": "Ni on Nb's site", "site": ["Nb", "4a", 0.1193, 0.6205, 0.0459]}, "method": {"name": "r²SCAN supercell at one k-point, searched from several starting structures in PBEsol, relaxed in VASP, given its energies by single points in our DFT code, corrected for its size, and set against HSE06's band edges", "program": "VASP 6.6.1 for the supercells' structures, with our DFT code for their energies, our DFT code for the band edges and the permittivity, and pydefect 0.10.1 for the correction", "known_error": "Twenty-nine levels of Ti to Cu, nearly all in tetrahedral semiconductors, were 0.2 eV from measured ones on average, but both in gaps of over 3.5 eV were 0.8 too high; formation energies were 0.5 eV off for Schottky and Frenkel pairs, nearly all in halides, and a like calculation of neutral oxygen vacancies was 0.8 eV off. All those tests but the oxygen vacancies' had VASP's energies for the supercells, and not our DFT code's. The cells weren't relaxed again in our DFT code, which would usually change the energies only slightly."}, "notes": ["Charges from +1 to −4 were calculated, in a supercell of 76 atoms whose images lie 8.7 Å apart. There, at one mean-value k-point, away from Γ, VASP relaxed 36 defect structures with PBEsol, and then, with r²SCAN, the best at each charge that the defect held. A relaxation stops, often at its first step in the second functional, once it is predicted to gain under 4 meV more in the first or 8 meV in the second, and that gain is counted. One that runs out of steps may have up to 50 meV left. The size correction (after Kumagai and Oba) uses a static permittivity of 5.2 to 10.8 by axis.", "The remaining notes are on the crystal's structure and ground state.", "In a wide-gap oxide of Ti, V, Nb, Ta, Mo or W, the gap in r²SCAN is typically 0 to 15% below the measured edge of absorption, by our tests."], "caution": "Some of these results are doubtful; see the notes after them.", "values": {"host_band_gap_eV": 4.75, "stable_charges": null, "transition_levels": [{"charges": "+1/0", "above_valence_band_eV": 1.01, "below_conduction_band_eV": 3.74}, {"charges": "0/-1", "above_valence_band_eV": 2.2, "below_conduction_band_eV": 2.54}, {"charges": "-1/-2", "above_valence_band_eV": 3.59, "below_conduction_band_eV": 1.16}, {"charges": "-2/-3", "above_valence_band_eV": null, "below_conduction_band_eV": null}, {"charges": "-3/-4", "above_valence_band_eV": null, "below_conduction_band_eV": null}], "formation_energy_with_fermi_level_at_valence_band_top_eV": {"+1": 2.75, "0": 3.75, "-1": 5.96, "-2": 9.55, "-3": null, "-4": null}, "formation_energy_with_fermi_level_in_mid_gap_eV": 3.58, "growth_for_these_energies": {"favours_the_defect": "most", "chemical_potentials_from_elements_at_0_K_eV": {"Ni": -2.44, "Nb": -7.66}, "in_equilibrium_with": ["O₂ gas at 1000 K and 1 bar", "solid NiS₂O₇ from our own calculations", "solid NiSO₄ from the Materials Project"]}, "unpaired_electrons": {"+1": 2, "0": 3, "-1": 4, "-2": 3, "-3": 0, "-4": 1}}, "structure": {"cell": {"a": 9.964, "b": 11.889, "c": 8.686}, "sites": [["Nb", "4a", 0.0646, 0.1242, 0], ["Nb", "4a", 0.1193, 0.6205, 0.0459], ["S", "4a", 0.0542, 0.1392, 0.4323], ["S", "4a", 0.1675, 0.496, 0.6546], ["S", "4a", 0.2413, 0.3562, 0.1101], ["O", "4a", 0.0074, 0.0389, 0.5185], ["O", "4a", 0.0386, 0.7667, 0.9661], ["O", "4a", 0.0533, 0.4615, 0.5463], ["O", "4a", 0.0581, 0.1161, 0.2694], ["O", "4a", 0.0691, 0.1312, 0.8069], ["O", "4a", 0.1141, 0.5739, 0.7689], ["O", "4a", 0.1234, 0.6497, 0.2348], ["O", "4a", 0.1282, 0.8218, 0.5386], ["O", "4a", 0.137, 0.281, 0.0421], ["O", "4a", 0.1869, 0.1733, 0.4917], ["O", "4a", 0.2121, 0.4693, 0.0445], ["O", "4a", 0.2368, 0.3996, 0.7109], ["O", "4a", 0.2425, 0.3546, 0.2736], ["O", "4a", 0.2459, 0.0627, 0.0427]], "relaxed_in": "r²SCAN", "starting_structure": "a measured one from the Crystallography Open Database"}, "ground_state": {"method": "r²SCAN", "program": "our DFT code", "energy_above_hull_meV_per_atom": 0, "magnetic_order": "none"}, "notes_on_the_results": {"notes": ["Aligned by the mean electrostatic potential, HSE06's valence-band top lies 0.79 eV below r²SCAN's, and its conduction-band bottom 0.45 eV above r²SCAN's, whose gap is 3.50 eV with the supercell's settings. Unless it is said below, a deep level stays put while those edges move, so its depth changes by that edge's shift.", "The formation energies and levels are from single points in our DFT code with r²SCAN, at the same k-point, on the structures that VASP relaxed: the perfect cell's and the defect's at charges of +1, 0, −1, −2, −3 and −4. The elements' energies are our DFT code's too, as the chemical potentials are. The structures, the spins, the orbitals that decide which states count and the relaxation that follows a capture are VASP's. So are r²SCAN's own gap and band edges above, and the energy by which the perfect crystal traps a carrier, which therefore compares only roughly with the energies here.", "At a charge of −4 the electron has a wide orbital made of the band's own states, so that electron's energy is counted from the conduction-band bottom, and moves with it from r²SCAN to HSE06.", "At a charge of −2, with three unpaired electrons and 86% of the atoms' spin on one Ni and one O, it has 5 O at 1.93 to 2.22 Å, where Nb had 5 O at 1.68 to 2.08 Å, and lies 0.8 Å off the site, and one O atom has moved 1.3 Å away from the defect's site. At a charge of −4, with one unpaired electron and 57% of the atoms' spin on one Ni, it has 5 O at 1.97 to 2.17 Å, where Nb had 5 O at 1.68 to 2.08 Å, and lies 0.7 Å off the site, and one O atom has moved 1.3 Å away from the defect's site. At a charge of −1, with four unpaired electrons and 90% of the atoms' spin on one Ni and one O, it has 5 O at 1.72 to 2.05 Å, where Nb had 5 O at 1.68 to 2.08 Å. At a charge of 0, with three unpaired electrons and 62% of the atoms' spin on one Ni, it has 6 O at 1.96 to 2.34 Å, where Nb had 5 O at 1.68 to 2.08 Å, and lies 0.9 Å off the site, and one O atom has moved 1.3 Å off its site, and two O have formed a bond of 1.36 Å. At a charge of +1, with two unpaired electrons and 67% of the atoms' spin on one Ni and one O, it has 6 O at 1.93 to 2.31 Å, where Nb had 5 O at 1.68 to 2.08 Å, and lies 0.9 Å off the site, and one O atom has moved 1.4 Å off its site, and two O have formed a bond of 1.33 Å.", "At a charge of 0 the defect can capture an electron from the conduction-band bottom, which frees 2.54 eV. Its luminescence isn't settled, since with the atoms held the charge of −1 didn't stay on the defect, so these numbers are only for information. The atoms then move, by 9.1 amu^½ Å in mass-weighted distance, and give 2.27 eV to phonons, so the emission peaks at 0.27 eV. Of that relaxation, 0.07 eV is the correction for the cell's size, mostly for the ions' polarisation beyond it. The motion and its forces are only those within the cell. By the forces that set off that motion, the phonons' mean energy is 20 meV, and so the Huang–Rhys factor is 116. That makes the band 0.50 eV wide at half its height in the cold, and 0.83 eV at 300 K. The two states' parabolas cross 0.01 eV up, which is the classical barrier to capture without light. Any error in HSE06's gap passes into these energies.", "At a charge of 0 and −4 at least one starting structure didn't settle, or rearranged the whole cell, and is left out. It didn't settle on every site, so a lower one may have been missed. Where Ni has a partly filled d or f shell, its levels are less sure, since r²SCAN misplaces such a shell.", "The charge −3 may be stable, since it gives way only to a state with a further electron in a wide orbital, which so small a cell favours. So its energy and levels aren't settled.", "These numbers aren't settled, and are only for information. The charges that came out stable are +1, 0, −1, −2 and −4. With the Fermi level at the valence-band top, the formation energy came out at 13.96 eV at a charge of −3.", "O₂ is taken as no richer than at 1000 K and 1 bar, and all else is at 0 K. With the Fermi level near enough to the conduction-band bottom its energy may be below zero, and if so it would form until it had pushed the Fermi level back.", "The size correction reaches 2.0 eV, so the energy at a charge of −4 is less sure. By this method, the last hole at a charge of +1 is bound hardly more deeply, if at all, than one that traps itself in the perfect crystal, which gains 1.02 eV with its self-interaction avoided. So it may belong or pass to the host, and that charge may not be stable. Its structure at a charge of −3 isn't described here, and may differ by bonds that are broken or made. Only the nearest neighbours are listed, so longer bonds may be left out. In such a compound of Nb, HSE06's gap may be too wide as well as too narrow, and the levels' depths err with it. The edges' error also passes into the formation energies of charged states, and of those with a shallow or localised carrier.", "At one or more charges, the potentials at the distant atoms, on which the correction for the supercell's size is aligned, disagree among themselves. So that correction is unusually uncertain there, and the values that it's likeliest to spoil aren't given."]}, "run_times": {"this_property": ["Our DFT code, r²SCAN single point (76 atoms, 12 k-points): 90 s on 4 vCPUs (Intel Xeon Platinum 8124M).", "Our DFT code, HSE06 single point with band energies (76 atoms, 4 k-points, bands at 3 k-points): 6.2 min on 32 vCPUs (Intel Xeon).", "Our DFT code, r²SCAN single point with band energies (76 atoms, 24 k-points, bands at 4 k-points): 94 s on 4 vCPUs (Intel Xeon 6975P-C).", "Our DFT code, r²SCAN DFPT Γ-point phonons, permittivity and Born charges with their ground state (76 atoms, 12 k-points, further k-points of its own for the field's response): 11 min on 16 vCPUs (Intel Xeon 6975P-C).", "pydefect, finite-size charge corrections, 36 runs: 2 to 4 s each on 4 vCPUs, summing to 84 s.", "Our DFT code, r²SCAN single point, 7 runs (76 atoms, 1 k-point): from 25 s (charged cell) to 2.4 min (spin-polarised) on 4 vCPUs (Intel Xeon), summing to 9.4 min.", "Its runs, timed or not, include those on the perfect crystal, and any on an element, but not those behind its hull of competing phases."]}}